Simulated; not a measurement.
{"material": "amorphous Si₀.₇Ti₀.₃O₂ on monolayer MoS₂", "family": "amorphous insulators on monolayer channels", "design": {"channel": "MoS2", "host": "Si", "guest": "Ti", "share": 0.3, "nitrogen": 0}, "what": "one periodic stack of amorphous Si₀.₇Ti₀.₃O₂ and monolayer MoS₂, with two interfaces", "formula": "Mo12Ti12H8O84S24Si28", "method": "A stack is periodic, with one perfect trigonal prismatic sheet of 12 formula units between the two faces of a film of the insulator. The film was melted and quenched alone by the learned potential PET-MAD, with every mass set to 25 u, and four hydrogens on each face, which extra anions balance (two H₂O in an oxide). Restraints kept it within 21 Å, the anions apart, and each hydrogen on an anion near its face. That potential, with D3's dispersion, laid the sheet on the film and set the stack's height. Then r²SCAN+rVV10 relaxed its atoms for up to about eight steps at Γ, and r²SCAN at one other k-point lined up the sheet and the film's middle by the potentials at their atoms. The insulator's edges are medians over 6 cells of the glass alone, which PET-MAD quenched and r²SCAN relaxed. They are from PBE0 with 1/ε∞ of exact exchange, in one snapshot of PET-MAD's zero-point and 300 K vibrations. The sheet is cut from the 2H crystal, as r²SCAN+rVV10 relaxes that. Its edges are the free sheet's in HSE06, each moved as spin–orbit coupling moves r²SCAN's. The code is our DFT code, but for the crystal, the spin–orbit shifts and the glass's ε∞, which are VASP's.", "check_against_measurements": {"summary": "This method failed its check, against 20 barriers for holes by photoemission on MoS₂ and WS₂ of one or more layers. A change of insulator was 1.31 eV off (root mean square), where 0.5 was allowed and predicting no change gives 1.28. The values were 1.0 eV off, and the worst, one each of TiO₂ and ZnO, 2.5 eV. Three changes of channel on silica were 0.95 eV off, against 0.57. Six conduction edges by internal photoemission were from 0.4 eV too low to 1.4 eV too high. These figures are from before hydrogen was tethered to the anions in the melt. The channel's gap, which the barrier for electrons subtracts, is unchecked, as are the density, the permittivity and the bonds.", "properties": {}}, "caveats": ["The barriers rest on the dipoles of the film's faces, which the potential and the assumed amount of hydrogen set, and the standard errors leave that out. The potential feels no long-range field, and nothing keeps a film unpolarised. So a stack's barriers are for the film's middle, between faces whose own can differ by 2 eV. An insulator that is grown on a sheet may meet it quite differently, and its screening of the sheet's gap isn't included.", "A stack has a gap if r²SCAN gives it over 0.3 eV at its one k-point. The others are averaged in, and the mean is unsound if they are the majority.", "By our own rule, a cell is partly crystallised if its cations' strongest Bragg peak is over half a perfect crystal's. Glassy ones have 0.15 to 0.4 of it, and some lie between.", "The hybrid's gaps of these glasses can miss those of real films by about 2 eV either way. Silica's is 9.9 eV against a measured 8.9 (Afanas'ev and Stesmans, 2000).", "The quick quench leaves defects in some films, such as molecules of water, or silicon with under four anions."], "against_photoemission": "This very pair wasn't compared. In the check's SiO₂ on monolayer MoS₂, the insulator's conduction edge over the channel's valence edge is 1.41 eV above one group's measured value. In the check's SiO₂ on multilayer MoS₂, the insulator's conduction edge over the channel's valence edge is 0.97 eV above one group's measured value. This design may miss by another amount.", "this_stack": {"electron_barrier_ev": 1.743, "hole_barrier_ev": 3.38, "r2scan_gap_at_one_k_point_ev": 2.128}, "mean_of_all_stacks": {"electron_barrier_ev": 1.43, "hole_barrier_ev": 3.693, "percent_with_a_gap": 100.0}, "partly_crystallised": false, "strongest_bragg_peak_of_the_cations": 0.314, "closest_pair_across_without_hydrogen": {"atoms": "S–O", "angstrom": 3.09}, "hydrogens_on_no_anion": 0, "oxygens_with_two_or_more_hydrogens": 0, "silicons_with_under_four_anions": 0, "quench_ps": 13.8, "structure_from_learned_potential": {"lattice_angstrom": [[11.0, 0.0, 0.0], [-5.5, 9.526, 0.0], [0.0, 0.0, 27.373]], "sites_fractional": [["Mo", 0.1452, 0.6408, 0.0577], ["S", 0.8125, 0.3082, 0.0005], ["S", 0.8125, 0.3072, 0.1141], ["Mo", 0.3117, 0.9736, 0.0577], ["S", 0.979, 0.6405, 0.001], ["S", 0.9788, 0.6403, 0.1149], ["Mo", 0.1454, 0.1415, 0.0572], ["S", 0.8128, 0.8074, 0.0005], ["S", 0.8103, 0.8066, 0.1139], ["Mo", 0.3118, 0.4749, 0.057], ["S", 0.9795, 0.1417, 0.0003], ["S", 0.9791, 0.1424, 0.1136], ["Mo", 0.4792, 0.8083, 0.057], ["S", 0.1453, 0.4755, 0.0005], ["S", 0.1452, 0.4744, 0.1141], ["Mo", 0.479, 0.3085, 0.0574], ["S", 0.1437, 0.9722, 0.0017], ["S", 0.1451, 0.975, 0.1144], ["Mo", 0.6457, 0.6411, 0.0569], ["S", 0.3123, 0.3082, 0.0005], ["S", 0.3114, 0.3086, 0.114], ["Mo", 0.8121, 0.9743, 0.0571], ["S", 0.4791, 0.6414, 0.0002], ["S", 0.479, 0.6414, 0.1135], ["Mo", 0.6466, 0.1415, 0.0571], ["S", 0.311, 0.8074, 0.0008], ["S", 0.3126, 0.8078, 0.1143], ["Mo", 0.8124, 0.474, 0.0576], ["S", 0.4785, 0.141, 0.0009], ["S", 0.4797, 0.1411, 0.1137], ["Mo", 0.9775, 0.8058, 0.058], ["S", 0.6461, 0.4745, 0.0005], ["S", 0.646, 0.4759, 0.114], ["Mo", 0.979, 0.3084, 0.0571], ["S", 0.6459, 0.9751, 0.0001], ["S", 0.6459, 0.9754, 0.1138], ["O", 0.965, 0.8157, 0.3353], ["O", 0.1889, 0.1832, 0.5655], ["O", 0.996, 0.6578, 0.7194], ["Si", 0.1926, 0.9362, 0.4626], ["O", 0.4885, 0.1839, 0.6225], ["Si", 0.9993, 0.0194, 0.797], ["O", 0.9237, 0.16, 0.603], ["O", 0.0167, 0.3505, 0.5064], ["O", 0.7307, 0.6607, 0.2571], ["Si", 0.743, 0.2451, 0.7375], ["O", 0.6748, 0.0619, 0.2498], ["O", 0.2269, 0.3483, 0.7534], ["O", 0.8307, 0.2846, 0.3125], ["O", 0.739, 0.5977, 0.7431], ["O", 0.3442, 0.1634, 0.8148], ["O", 0.7237, 0.1613, 0.7881], ["Si", 0.1518, 0.623, 0.2978], ["O", 0.9971, 0.5404, 0.2746], ["Si", 0.8287, 0.5008, 0.5682], ["Si", 0.295, 0.223, 0.5187], ["Si", 0.8388, 0.421, 0.2873], ["Si", 0.465, 0.9596, 0.4967], ["Si", 0.4158, 0.6877, 0.545], ["O", 0.5672, 0.7979, 0.2182], ["Ti", 0.0706, 0.2498, 0.4719], ["O", 0.3447, 0.6821, 0.7695], ["O", 0.4907, 0.8378, 0.5176], ["Ti", 0.1256, 0.2584, 0.6113], ["O", 0.8397, 0.9696, 0.2065], ["O", 0.0476, 0.1421, 0.6745], ["Ti", 0.869, 0.9116, 0.3477], ["Si", 0.1311, 0.8717, 0.3475], ["O", 0.4277, 0.8312, 0.6875], ["O", 0.112, 0.0416, 0.7538], ["O", 0.1597, 0.8702, 0.8103], ["Si", 0.3965, 0.3547, 0.2486], ["O", 0.2984, 0.8854, 0.483], ["O", 0.5258, 0.6281, 0.5376], ["O", 0.2548, 0.596, 0.5241], ["O", 0.5557, 0.0377, 0.3498], ["O", 0.3306, 0.3578, 0.8701], ["Ti", 0.8671, 0.0996, 0.6624], ["O", 0.7627, 0.7829, 0.4873], ["O", 0.2486, 0.1041, 0.9055], ["Si", 0.2551, 0.1925, 0.8568], ["O", 0.4953, 0.5722, 0.7244], ["O", 0.0765, 0.3158, 0.4112], ["O", 0.8782, 0.0469, 0.7764], ["O", 0.2427, 0.2181, 0.2586], ["O", 0.017, 0.7682, 0.8931], ["O", 0.7397, 0.9195, 0.2982], ["Si", 0.6174, 0.5492, 0.7022], ["O", 0.7644, 0.0368, 0.3795], ["Si", 0.9155, 0.9057, 0.4694], ["O", 0.1748, 0.5126, 0.3307], ["O", 0.565, 0.0255, 0.4485], ["O", 0.4984, 0.4163, 0.2964], ["O", 0.4034, 0.7133, 0.6027], ["Si", 0.7047, 0.9332, 0.2404], ["O", 0.0925, 0.1295, 0.84], ["O", 0.9229, 0.8616, 0.8188], ["O", 0.6697, 0.6894, 0.3606], ["O", 0.6036, 0.8954, 0.763], ["O", 0.2183, 0.0214, 0.3188], ["O", 0.7091, 0.336, 0.5652], ["O", 0.1768, 0.9084, 0.4043], ["Si", 0.5418, 0.2232, 0.566], ["O", 0.4666, 0.6717, 0.3111], ["Ti", 0.4164, 0.6551, 0.2488], ["O", 0.9096, 0.9179, 0.4107], ["O", 0.9518, 0.8243, 0.6456], ["O", 0.2471, 0.5655, 0.6784], ["Si", 0.8662, 0.5703, 0.7571], ["O", 0.5235, 0.8078, 0.3978], ["Si", 0.4948, 0.2235, 0.6796], ["Si", 0.4426, 0.8401, 0.7469], ["O", 0.5934, 0.1829, 0.7103], ["Si", 0.6973, 0.6948, 0.5372], ["O", 0.9201, 0.622, 0.8121], ["Ti", 0.011, 0.6985, 0.6552], ["Ti", 0.6696, 0.5624, 0.3127], ["O", 0.4826, 0.3069, 0.2122], ["O", 0.6995, 0.9676, 0.8527], ["Ti", 0.3183, 0.5323, 0.7323], ["Ti", 0.2229, 0.4132, 0.3715], ["O", 0.2467, 0.2723, 0.3492], ["Si", 0.316, 0.7153, 0.6495], ["O", 0.7554, 0.5844, 0.5439], ["Ti", 0.2783, 0.0175, 0.7727], ["O", 0.3405, 0.1396, 0.7074], ["O", 0.0081, 0.0713, 0.3165], ["O", 0.8714, 0.5466, 0.6253], ["O", 0.1301, 0.421, 0.5929], ["O", 0.398, 0.5377, 0.3948], ["O", 0.3767, 0.4816, 0.2272], ["Si", 0.725, 0.0163, 0.7961], ["Si", 0.1774, 0.1426, 0.3111], ["O", 0.397, 0.9514, 0.7646], ["O", 0.6783, 0.6419, 0.6538], ["Si", 0.6015, 0.9776, 0.3975], ["O", 0.1727, 0.7574, 0.329], ["Si", 0.7928, 0.799, 0.6374], ["Ti", 0.2138, 0.218, 0.7089], ["O", 0.9824, 0.5368, 0.5462], ["O", 0.7591, 0.3957, 0.2353], ["O", 0.7662, 0.8106, 0.5803], ["O", 0.8114, 0.4065, 0.7523], ["O", 0.2656, 0.0979, 0.4806], ["O", 0.257, 0.3233, 0.4862], ["O", 0.7674, 0.91, 0.6674], ["Ti", 0.7195, 0.0955, 0.3162], ["Si", 0.0965, 0.4817, 0.5435], ["O", 0.1893, 0.7458, 0.6358], ["Si", 0.0051, 0.7786, 0.8345], ["O", 0.7743, 0.4858, 0.327], ["O", 0.2629, 0.6746, 0.2524], ["O", 0.5567, 0.3888, 0.6867], ["O", 0.4537, 0.2877, 0.5392], ["O", 0.5104, 0.0823, 0.537], ["O", 0.2817, 0.3262, 0.6557], ["O", 0.0328, 0.8611, 0.4839], ["O", 0.8387, 0.2203, 0.699], ["Si", 0.515, 0.6784, 0.3681], ["O", 0.9635, 0.0637, 0.4876], ["H", 0.6587, 0.3363, 0.231], ["H", 0.4311, 0.2324, 0.1892], ["H", 0.7617, 0.6288, 0.2295], ["H", 0.9286, 0.0271, 0.2224], ["H", 0.7601, 0.0334, 0.8769], ["H", 0.0805, 0.8569, 0.9083], ["H", 0.3371, 0.1251, 0.9196], ["H", 0.3376, 0.4195, 0.844]]}, "structure_after_r2scan": {"lattice_angstrom": [[11.0, 0.0, 0.0], [-5.5, 9.526, 0.0], [0.0, 0.0, 27.373]], "sites_fractional": [["Mo", 0.0671, 0.6328, 0.0623], ["S", 0.7343, 0.2999, 0.0049], ["S", 0.734, 0.2997, 0.1192], ["Mo", 0.2324, 0.9649, 0.0619], ["S", 0.9003, 0.6325, 0.0051], ["S", 0.8999, 0.6325, 0.1194], ["Mo", 0.0674, 0.1328, 0.0621], ["S", 0.7343, 0.7999, 0.0047], ["S", 0.7331, 0.7983, 0.1185], ["Mo", 0.2335, 0.466, 0.0622], ["S", 0.9009, 0.1332, 0.005], ["S", 0.9007, 0.1338, 0.119], ["Mo", 0.4005, 0.8001, 0.0621], ["S", 0.0674, 0.4666, 0.0051], ["S", 0.067, 0.4662, 0.1194], ["Mo", 0.4006, 0.3008, 0.0619], ["S", 0.0658, 0.9653, 0.0051], ["S", 0.0669, 0.9657, 0.1192], ["Mo", 0.567, 0.6332, 0.0615], ["S", 0.2334, 0.2997, 0.005], ["S", 0.234, 0.2995, 0.1194], ["Mo", 0.7341, 0.9662, 0.0621], ["S", 0.3995, 0.6329, 0.0049], ["S", 0.4007, 0.6334, 0.1191], ["Mo", 0.5685, 0.1329, 0.062], ["S", 0.2333, 0.799, 0.0049], ["S", 0.2336, 0.7995, 0.1192], ["Mo", 0.7335, 0.4662, 0.062], ["S", 0.4011, 0.1331, 0.0055], ["S", 0.4, 0.132, 0.1181], ["Mo", 0.9002, 0.7991, 0.0621], ["S", 0.5672, 0.4664, 0.0046], ["S", 0.5675, 0.4682, 0.1186], ["Mo", 0.9008, 0.3001, 0.062], ["S", 0.5677, 0.9661, 0.0049], ["S", 0.5678, 0.9665, 0.1192], ["O", 0.0187, 0.7961, 0.3365], ["O", 0.1999, 0.183, 0.5617], ["O", 0.0177, 0.6823, 0.7134], ["Si", 0.2075, 0.9293, 0.4626], ["O", 0.5006, 0.1916, 0.6198], ["Si", 0.0177, 0.0329, 0.7942], ["O", 0.9394, 0.1603, 0.5979], ["O", 0.0324, 0.3483, 0.5037], ["O", 0.7854, 0.6933, 0.2759], ["Si", 0.7657, 0.2626, 0.7312], ["O", 0.7174, 0.0658, 0.2532], ["O", 0.2518, 0.3633, 0.7497], ["O", 0.8572, 0.2832, 0.316], ["O", 0.757, 0.6121, 0.7364], ["O", 0.358, 0.1684, 0.817], ["O", 0.7507, 0.1845, 0.7828], ["Si", 0.1912, 0.616, 0.2987], ["O", 0.0294, 0.5461, 0.2831], ["Si", 0.8451, 0.5057, 0.5643], ["Si", 0.3052, 0.2202, 0.5148], ["Si", 0.871, 0.4261, 0.2959], ["Si", 0.4702, 0.9556, 0.4982], ["Si", 0.4321, 0.6867, 0.5428], ["O", 0.6017, 0.7967, 0.2238], ["Ti", 0.0792, 0.245, 0.4667], ["O", 0.3705, 0.7004, 0.7667], ["O", 0.5071, 0.84, 0.5176], ["Ti", 0.1403, 0.2616, 0.6077], ["O", 0.8721, 0.9535, 0.2143], ["O", 0.0628, 0.1535, 0.6722], ["Ti", 0.9065, 0.8757, 0.3356], ["Si", 0.1859, 0.8651, 0.3484], ["O", 0.4431, 0.8413, 0.6831], ["O", 0.132, 0.0555, 0.7515], ["O", 0.1749, 0.8803, 0.8074], ["Si", 0.4348, 0.3478, 0.2502], ["O", 0.2996, 0.8766, 0.4925], ["O", 0.5424, 0.6286, 0.5332], ["O", 0.2713, 0.5947, 0.5214], ["O", 0.5626, 0.0143, 0.3462], ["O", 0.3437, 0.3436, 0.882], ["Ti", 0.882, 0.1049, 0.6575], ["O", 0.7735, 0.7786, 0.4785], ["O", 0.2332, 0.0763, 0.9044], ["Si", 0.2633, 0.1863, 0.8599], ["O", 0.5165, 0.5927, 0.7159], ["O", 0.0924, 0.3159, 0.4068], ["O", 0.8991, 0.0632, 0.7728], ["O", 0.281, 0.2101, 0.259], ["O", 0.024, 0.7709, 0.889], ["O", 0.767, 0.9198, 0.3059], ["Si", 0.6366, 0.5641, 0.695], ["O", 0.7756, 0.0636, 0.3888], ["Si", 0.9255, 0.8988, 0.4586], ["O", 0.2108, 0.4954, 0.3264], ["O", 0.547, 0.0128, 0.4458], ["O", 0.5292, 0.404, 0.2998], ["O", 0.4196, 0.7082, 0.6009], ["Si", 0.7386, 0.9322, 0.2467], ["O", 0.1086, 0.1413, 0.8379], ["O", 0.9393, 0.874, 0.8148], ["O", 0.6854, 0.6628, 0.3676], ["O", 0.6268, 0.9187, 0.7563], ["O", 0.2659, 0.0134, 0.3187], ["O", 0.7217, 0.3419, 0.5624], ["O", 0.2228, 0.9058, 0.4053], ["Si", 0.5547, 0.2278, 0.5633], ["O", 0.4984, 0.6675, 0.314], ["Ti", 0.4502, 0.6487, 0.2511], ["O", 0.9204, 0.9096, 0.3993], ["O", 0.9737, 0.8368, 0.6359], ["O", 0.2597, 0.574, 0.6772], ["Si", 0.8868, 0.5884, 0.7501], ["O", 0.5557, 0.8053, 0.4005], ["Si", 0.5112, 0.2363, 0.6766], ["Si", 0.4629, 0.8567, 0.7423], ["O", 0.6125, 0.1987, 0.7068], ["Si", 0.7143, 0.6986, 0.5305], ["O", 0.9352, 0.6341, 0.8059], ["Ti", 0.0319, 0.7111, 0.6483], ["Ti", 0.6958, 0.5471, 0.3205], ["O", 0.5219, 0.2989, 0.2148], ["O", 0.7132, 0.9849, 0.8471], ["Ti", 0.3407, 0.5486, 0.7301], ["Ti", 0.2488, 0.3973, 0.3707], ["O", 0.2647, 0.2478, 0.3512], ["Si", 0.3322, 0.7203, 0.646], ["O", 0.7762, 0.5917, 0.5387], ["Ti", 0.2953, 0.0306, 0.7717], ["O", 0.3594, 0.1546, 0.7057], ["O", 0.0434, 0.0405, 0.3082], ["O", 0.8904, 0.5549, 0.621], ["O", 0.1436, 0.4239, 0.5906], ["O", 0.4163, 0.53, 0.397], ["O", 0.4202, 0.4778, 0.2293], ["Si", 0.7461, 0.0366, 0.791], ["Si", 0.2142, 0.1265, 0.3099], ["O", 0.4148, 0.9658, 0.7603], ["O", 0.7004, 0.6502, 0.6453], ["Si", 0.6079, 0.9725, 0.3985], ["O", 0.2339, 0.7535, 0.3325], ["Si", 0.8133, 0.8082, 0.6288], ["Ti", 0.2321, 0.2315, 0.7055], ["O", 0.9969, 0.5362, 0.5421], ["O", 0.7873, 0.4214, 0.2464], ["O", 0.7845, 0.8199, 0.5718], ["O", 0.839, 0.4265, 0.7428], ["O", 0.2754, 0.0919, 0.4786], ["O", 0.2661, 0.3168, 0.4806], ["O", 0.7855, 0.9149, 0.6608], ["Ti", 0.7431, 0.0935, 0.322], ["Si", 0.1115, 0.4814, 0.54], ["O", 0.209, 0.753, 0.6292], ["Si", 0.0186, 0.7881, 0.8307], ["O", 0.8084, 0.4837, 0.3393], ["O", 0.2924, 0.6626, 0.2508], ["O", 0.5721, 0.4017, 0.6817], ["O", 0.465, 0.2878, 0.5349], ["O", 0.5269, 0.085, 0.5366], ["O", 0.299, 0.3321, 0.6507], ["O", 0.0406, 0.8526, 0.4747], ["O", 0.8546, 0.2303, 0.6921], ["Si", 0.5395, 0.671, 0.3718], ["O", 0.9762, 0.0558, 0.4783], ["H", 0.6961, 0.3453, 0.2364], ["H", 0.4682, 0.2191, 0.1937], ["H", 0.828, 0.6808, 0.2469], ["H", 0.962, 0.0309, 0.2237], ["H", 0.7652, 0.0494, 0.8728], ["H", 0.0838, 0.8594, 0.9053], ["H", 0.3086, 0.099, 0.9272], ["H", 0.3899, 0.4219, 0.8602]]}, "definitions": "The barrier for holes is the channel's valence edge less the insulator's, and that for electrons is the insulator's conduction edge less the channel's. By our own rule, the glass's valence edge passes over one filled level for every 20 anions, which in oxides usually puts it 0.2 to 0.7 eV under the highest, and with nitrogen can put it further. Its conduction edge passes over up to as many empty levels that are spread over fewer than ten atoms.", "run_times": ["r²SCAN and HSE06 on the channel in our DFT code, 2 runs (3 to 12 atoms): 8 to 30 s each on 16 vCPUs (AMD EPYC, Intel Xeon).", "melt, quench and vibrations of the glass with PET-MAD, 6 runs (111 atoms): 951 to 2,157 s each on 4 vCPUs (AMD EPYC, Intel Xeon).", "r²SCAN relaxation of the glass in our DFT code, 6 runs (111 atoms): 108 to 285 s each on 16 vCPUs (AMD EPYC).", "levels of the glass in our DFT code, once with HSE06 and twice with dielectric-dependent PBE0, 6 runs (111 atoms): 272 to 908 s each on 16 vCPUs (AMD EPYC, Intel Xeon).", "melt and quench of the film with PET-MAD, 16 runs (132 atoms): 1,597 to 3,472 s each on 4 vCPUs (AMD EPYC).", "relaxation of the sheet on the film with PET-MAD and D3, 16 runs (168 atoms): 308 to 651 s each on 4 vCPUs (AMD EPYC).", "r²SCAN+rVV10 relaxation of the stack in our DFT code, 16 runs (168 atoms): 65 to 126 s each on 16 vCPUs (AMD EPYC)."]}